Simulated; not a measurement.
{"formula": "GdInF6", "space_group": "Fm-3m", "property": "Bader charges", "method": {"name": "r²SCAN, with Bader's analysis of the density", "program": "our DFT code", "known_error": "In our tests on over 100 crystals, our DFT code's and VASP's mean charges of an element differed by 0.01 e in the median, and by about 0.3 e at most, in perchlorates, where our DFT code's match a calculation with all the electrons."}, "notes": ["A Bader charge is not an oxidation state: in a salt it's usually smaller, and in an alloy it also counts how the atoms share the space.", "Our own script averages the atoms' charges, and gives any maximum of the density on a bond between two like atoms of a non-metal or metalloid to those atoms.", "The remaining notes are on the crystal's structure and ground state.", "The gap of a halide in r²SCAN is typically 25 to 35% too narrow, by our tests.", "r²SCAN can choose the wrong magnetic order, or give one to a crystal that really has none."], "caution": "The crystal's structure or ground state is in some doubt; see the notes after the results.", "structure": {"cell": {"a": 8.583}, "sites": [["Gd", "4a", 0, 0, 0], ["In", "4b", 0.5, 0.5, 0.5], ["F", "24e", 0.2584, 0, 0]], "relaxed_in": "r²SCAN", "starting_structure": "a calculated one from the Alexandria database"}, "values": {"mean_charges_e": {"Gd": 2.39, "In": 2.25, "F": -0.77}, "mean_basin_volumes_Å3": {"Gd": 15.0, "In": 11.1, "F": 17.7}}, "ground_state": {"method": "r²SCAN", "program": "our DFT code", "energy_above_hull_meV_per_atom": 71, "magnetic_order": "ferromagnetic", "kind_of_order_is_decided_in_this_method": false}, "notes_on_the_results": {"notes": ["The basins leave out 16% of the cell, where the density is under 0.001 electrons per bohr³.", "The remaining notes are on the crystal's structure and ground state.", "The magnetic order is undecided, since the lowest states are too close to rank with confidence.", "The gap depends on the order: in r²SCAN and on the same k-points, another state, with opposed spins and no net moment, has a gap that is 0.06 eV wider."]}, "run_times": {"this_property": ["Our DFT code, r²SCAN single point with Bader charges (8 atoms, 6×6×6 k-mesh, spin-polarised): 15 s on 4 vCPUs (Intel Xeon)."]}}